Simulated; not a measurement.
{"formula": "Pd6Cu3Ag2", "space_group": "R-3m", "property": "Bader charges", "method": {"name": "r²SCAN, with Bader's analysis of the density", "program": "our DFT code", "known_error": "In our tests on over 100 crystals, our DFT code's and VASP's mean charges of an element differed by 0.01 e in the median, and by about 0.3 e at most, in perchlorates, where our DFT code's match a calculation with all the electrons."}, "notes": ["Sites are numbered by element in the order of the structure's list, and are given only where an element's atoms differ by 0.05 e or more.", "A Bader charge is not an oxidation state: in a salt it's usually smaller, and in an alloy it also counts how the atoms share the space.", "Our own script averages the atoms' charges, and gives any maximum of the density on a bond between two like atoms of a non-metal or metalloid to those atoms.", "Electrons between the atoms, as in an electride, count as an atom's unless the density has a maximum there."], "structure": {"cell": {"a": 2.757, "c": 72.532}, "sites": [["Pd", "6c", 0, 0, 0.0858], ["Pd", "6c", 0, 0, 0.1826], ["Pd", "6c", 0, 0, 0.362], ["Cu", "3a", 0, 0, 0], ["Cu", "6c", 0, 0, 0.276], ["Ag", "6c", 0, 0, 0.4518]], "relaxed_in": "r²SCAN", "starting_structure": "a calculated one from the Alexandria database"}, "values": {"mean_charges_e": {"Pd": -0.15, "Cu": 0.23, "Ag": 0.11}, "charges_of_unlike_sites_e": {"Pd1": -0.17, "Pd2": -0.06, "Pd3": -0.22}, "mean_basin_volumes_Å3": {"Pd": 15.6, "Cu": 11.7, "Ag": 15.2}}, "ground_state": {"method": "r²SCAN", "program": "our DFT code", "energy_above_hull_meV_per_atom": 33, "magnetic_order": "none"}, "run_times": {"this_property": ["Our DFT code, r²SCAN single point with Bader charges (11 atoms, 784 k-points): 78 s on 4 vCPUs (Intel Xeon)."]}}